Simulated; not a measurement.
{"formula": "Sc2VAuN", "space_group": "P4/mmm", "property": "Bader charges", "method": {"name": "r²SCAN, with Bader's analysis of the density", "program": "our DFT code", "known_error": "In our tests on over 100 crystals, our DFT code's and VASP's mean charges of an element differed by 0.01 e in the median, and by about 0.3 e at most, in perchlorates, where our DFT code's match a calculation with all the electrons."}, "notes": ["A Bader charge is not an oxidation state: in a salt it's usually smaller, and in an alloy it also counts how the atoms share the space.", "Our own script averages the atoms' charges, and gives any maximum of the density on a bond between two like atoms of a non-metal or metalloid to those atoms.", "Electrons between the atoms, as in an electride, count as an atom's unless the density has a maximum there.", "The values leave out spin–orbit coupling.", "The remaining notes are on the crystal's structure and ground state.", "r²SCAN can give a metal moments that are too large, or that the real one lacks, and can choose the wrong order."], "values": {"mean_charges_e": {"Sc": 1.65, "V": 0.97, "Au": -2.32, "N": -1.94}, "mean_basin_volumes_Å3": {"Sc": 10.4, "V": 12.7, "Au": 31.6, "N": 12.5}}, "structure": {"cell": {"a": 4.456, "c": 3.911}, "sites": [["Sc", "2e", 0, 0.5, 0.5], ["V", "1a", 0, 0, 0], ["Au", "1c", 0.5, 0.5, 0], ["N", "1b", 0, 0, 0.5]], "relaxed_in": "r²SCAN", "starting_structure": "a calculated one from the Alexandria database"}, "ground_state": {"method": "r²SCAN", "program": "our DFT code", "energy_above_hull_meV_per_atom": 55, "magnetic_order": "antiferromagnetic"}, "run_times": {"this_property": ["Our DFT code, r²SCAN single point with Bader charges (10 atoms, 576 k-points, spin-polarised): 13 s on 16 vCPUs (AMD EPYC)."]}}